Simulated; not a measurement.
{"formula": "SbTeSe3", "space_group": "P2_1/m", "property": "Mössbauer parameters", "of": {"nucleus": "121Sb"}, "method": {"name": "r²SCAN+rVV10", "program": "dft", "known_error": "In our tests its isomer shifts missed 16 measured ones by 0.5 mm/s on average, and its quadrupole couplings missed 83 measured ones of various elements, three of them Sb's, by 10% in the median."}, "notes": ["The parameters are for atoms at rest. Velocities are for the γ ray of 37.13 keV. The coupling is eQVzz, for the ground level's tabulated quadrupole moment Q of −543 mb (Stone, IAEA, INDC(NDS)-0833, 2021).", "The isomer shift is against InSb, from the density at the nucleus by a straight line that is fitted to the measured shifts of 16 sites. In our tests that line put InSb itself at +0.47 mm/s, and not at zero. How well it ranks similar crystals hasn't been tested.", "Spin–orbit coupling is left out, which can move the gradients at and beside Sb and Te. In our tests it moved some heavy elements' by next to nothing, and Bi's in Bi₂Se₃ by over half."], "caution": "The crystal's structure or ground state is in some doubt; see the notes after the results.", "structure": {"cell": {"a": 5.43, "b": 4.465, "c": 13.124, "beta": 86.29}, "sites": [["Sb", "2e", -0.0084, 0.25, 0.1256], ["Te", "2e", 0.0737, 0.25, 0.6335], ["Se", "2e", 0.3298, 0.25, 0.7942], ["Se", "2e", 0.7371, 0.25, 0.9677], ["Se", "2e", 0.7355, 0.25, 0.4365]], "relaxed_in": "r²SCAN+rVV10", "starting_structure": "a calculated one from the Alexandria database"}, "values": {"sites": {"Sb": {"isomer_shift_mm_per_s": -5.67, "quadrupole_coupling_mm_per_s": 9.87, "Vzz_1e21_V_per_m2": -22.5, "asymmetry": 0.07, "Vzz_axis": "towards a neighbouring Se"}}}, "ground_state": {"method": "r²SCAN+rVV10", "program": "dft", "energy_above_hull_meV_per_atom": 116, "magnetic_order": "none"}, "notes_on_the_results": {"notes": ["By Löwdin's projections, Sb's valence shell holds 1.89 s and 2.53 p electrons, of which the p orbital along the axis of Vzz holds 0.93 electrons, and the two across it 0.80 each on average. These counts move charge from anions to cations, so they compare only between sites with like neighbours, and to about 0.03 electron. In our tests an imbalance of under 0.2 electron followed the gradient poorly. In a few test crystals an s electron was worth about −19 mm/s of shift, and a p electron +1.", "The remaining notes are on the crystal's structure and ground state.", "The crystal's relaxation moved far from the starting structure."]}, "run_times": {"this_property": ["r²SCAN+rVV10 single point with electric field gradients, 2 runs (10 atoms): 26 s (560 k-points) and 35 s (1,170 k-points) on 16 vCPUs (AMD EPYC).", "r²SCAN+rVV10 single point (10 atoms, 288 k-points): 24 s on 16 vCPUs (AMD EPYC).", "Together these used 23 vCPU-minutes."]}}